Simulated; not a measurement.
{"formula": "AgGaSeS", "space_group": "I2_12_12_1", "property": "electronic permittivity and Born charges", "method": {"name": "HSE06 perturbation theory, with the ions held, on the structure from r²SCAN", "program": "dft", "known_error": "In our tests of HSE06 on 19 crystals without moments, the electronic permittivity was typically 2% from the measured one, and at worst 35% too low."}, "notes": ["The indices and the reflectance, at normal incidence, hold well below the gap and above the vibrations, and the polarisability is by Clausius and Mossotti's relation. A single permittivity is a mean over directions, and the single index and the reflectance follow from the mean electronic permittivity. The principal indices are listed lowest first, and the birefringence is their spread.", "Tensors have x along a and y in the plane of a and b, and a Born tensor is that of the atom at its site's listed position, with a row for each direction of the field.", "The structure's stability wasn't tested in HSE06.", "The remaining notes are on the crystal's structure and ground state.", "r²SCAN puts Cu's and Ag's filled d levels too high, so such a compound's gap is typically 0.6 to 1.1 eV too narrow, and can close."], "caution": "Some of these results are doubtful; see the notes after them.", "values": {"electronic_permittivity": 6.35, "refractive_index": 2.52, "principal_refractive_indices": [2.496, 2.516, 2.549], "birefringence": 0.053, "reflectance_below_the_gap": 0.187, "electronic_polarisability_Å3_per_formula_unit": 14.1, "electronic_permittivity_tensor": [[6.33, 0, 0], [0, 6.5, 0], [0, 0, 6.23]], "born_charges_e": [{"site": "Ag", "mean": 1.14, "tensor": [[1.23, 0.02, 0], [-0.06, 1.21, 0], [0, 0, 0.98]]}, {"site": "Ga", "mean": 2.76, "tensor": [[2.67, 0.26, 0], [-0.31, 2.73, 0], [0, 0, 2.87]]}, {"site": "Se", "mean": -1.81, "tensor": [[-1.57, 0, 0], [0, -2.04, -0.63], [0, -0.54, -1.81]]}, {"site": "S", "mean": -2.09, "tensor": [[-2.33, 0, -0.8], [0, -1.9, 0], [-0.72, 0, -2.04]]}]}, "structure": {"cell": {"a": 5.77, "b": 5.988, "c": 10.69}, "sites": [["Ag", "4c", 0, 0.25, 0.1057], ["Ga", "4c", 0, 0.25, 0.6228], ["Se", "4a", 0.2737, 0, 0.25], ["S", "4b", 0.25, 0.5466, 0]], "relaxed_in": "r²SCAN", "starting_structure": "a calculated one from the Open Quantum Materials Database"}, "ground_state": {"method": "r²SCAN", "program": "dft", "energy_above_hull_meV_per_atom": 4, "magnetic_order": "none"}, "notes_on_the_results": {"notes": ["The field's k-mesh was a little too coarse. So the response is corrected by two thirds of the change that r²SCAN shows from that mesh to a converged one, since HSE06's electronic permittivity changed by about that share in our tests. Uncorrected, its mean is 6.16.", "Where the gap without exact exchange is narrow or closed, as it is here, HSE06's electronic permittivity can be far off."]}, "run_times": {"this_property": ["HSE06 single point (8 atoms, 48 k-points): 45 s on 16 vCPUs (Intel Xeon).", "HSE06 DFPT permittivity and Born charges with their ground state (8 atoms, 48 k-points): 25 min on 16 vCPUs (Intel Xeon).", "r²SCAN DFPT permittivity and Born charges with their ground state (8 atoms, 48 k-points): 4.1 min on 4 vCPUs (Intel Xeon).", "r²SCAN DFPT permittivity and Born charges with their ground state (8 atoms, 128 k-points, 480-point k-mesh for the field's response in a reduced basis): 3.6 min on 16 vCPUs (AMD EPYC).", "Together these used 8.2 vCPU-hours."]}}